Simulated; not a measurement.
{"series": "on amorphous SiO₂ with 4.1 OH per nm²: first MnL₂ binds at O–H and loses L as HL; and in this step the grafted group loses L as HL to another O–H", "what_changes": "the ligand L", "about": "These values are gathered from the members' own records, and the series may have further members that aren't given here. A pair of members is compared in the methods that have both. The methods disagree on it if two put it in opposite orders, each by more than any stated margin, and it's otherwise too close to tell if one is within that margin. Signs are counted likewise. A percentage is null where the mean size is within the margin. Agreement between methods doesn't show that they're right.", "quantities": [{"quantity": "the barrier from the lowest earlier minimum on the surface to the saddle, in eV", "methods_and_checks": ["Plane-wave PAW DFT on slabs in the DFT code, with no zero-point terms. A learned potential proposed the structures, r²SCAN+rVV10 converged them, and any other method is a single point on those. This sort of step missed our check against measurements. Against 4 measured apparent activation energies, of silanes with silica's OH and of water with Al–CH₃, with zero-point terms added, r²SCAN+rVV10 was off by 0.27 eV on average (31% of their mean size), and too low in 2. On the same structures the error was 0.26 eV (30%) in HSE06-D3(BJ), 0.28 eV (33%) in rev-vdW-DF2, 0.48 eV (56%) in RPBE. Of 5 differences over 0.3 eV between those cases, r²SCAN+rVV10 had the right sign in 3, and was off by 0.45 eV (55%) on average. One reference was measured in supercritical CO₂, and one is our slope through two measured rates. No barrier of a metal precursor, or on a nitride, was checked. As a rough test of energies, one molecule's ligand exchanges in r²SCAN+rVV10 released this share of a whole cycle's measured heat, which includes the film's condensation: 72% for Al₂O₃. RPBE has no dispersion term, so can put a state that dispersion binds, as it does a large adsorbed molecule, far too high. The methods' agreement is therefore also counted without it."], "members": [{"member": "Cp", "note": "Its own record lists a doubt. Its first exchange was kept to paired silanols, and so may be at another site than that exchange's own record has. Its largest rise ends at a product far above its lowest. It lies at whichever site of one amorphous patch its own search chose, so a difference from another member can be that of their sites.", "r²SCAN+rVV10": 0.6, "HSE06-D3(BJ)": 0.69, "rev-vdW-DF2": 0.53, "RPBE": 0.67, "ωB97M-V": 0.82}, {"member": "EtCp", "note": "Its own record lists a doubt. Its first exchange was kept to paired silanols, and so may be at another site than that exchange's own record has. It lies at whichever site of one amorphous patch its own search chose, so a difference from another member can be that of their sites.", "r²SCAN+rVV10": 0.7, "HSE06-D3(BJ)": 0.78, "rev-vdW-DF2": 0.6, "RPBE": 0.36, "ωB97M-V": 0.92}, {"member": "iPr-amd", "note": "Its first exchange was kept to paired silanols, and so may be at another site than that exchange's own record has. It lies at whichever site of one amorphous patch its own search chose, so a difference from another member can be that of their sites.", "r²SCAN+rVV10": 0.16, "HSE06-D3(BJ)": 0.16, "rev-vdW-DF2": 0.11, "RPBE": 0.1, "ωB97M-V": 0.26}], "agreement": {"margin": 0.03, "all methods but RPBE": {"on_each_member's_sign": {"agree": 3, "disagree": 0}, "on_each_pair's_order": {"agree": 3, "disagree": 0}}, "all methods": {"on_each_member's_sign": {"agree": 3, "disagree": 0}, "on_each_pair's_order": {"agree": 2, "disagree": 1}}, "HSE06-D3(BJ) against r²SCAN+rVV10": {"on_each_member's_sign": {"agree": 3, "disagree": 0}, "on_each_pair's_order": {"agree": 3, "disagree": 0}, "mean_difference": 0.0567, "mean_absolute_difference_as_percent_of_the_mean_size": 11.6, "mean_absolute_difference_in_changes_between_members_as_percent_of_their_mean_size": 16.7}, "rev-vdW-DF2 against r²SCAN+rVV10": {"on_each_member's_sign": {"agree": 3, "disagree": 0}, "on_each_pair's_order": {"agree": 3, "disagree": 0}, "mean_difference": -0.0733, "mean_absolute_difference_as_percent_of_the_mean_size": 15.1, "mean_absolute_difference_in_changes_between_members_as_percent_of_their_mean_size": 9.3}, "ωB97M-V against r²SCAN+rVV10": {"on_each_member's_sign": {"agree": 3, "disagree": 0}, "on_each_pair's_order": {"agree": 3, "disagree": 0}, "mean_difference": 0.18, "mean_absolute_difference_as_percent_of_the_mean_size": 37.0, "mean_absolute_difference_in_changes_between_members_as_percent_of_their_mean_size": 22.2}, "RPBE against r²SCAN+rVV10": {"on_each_member's_sign": {"agree": 3, "disagree": 0}, "on_each_pair's_order": {"agree": 2, "disagree": 1}, "mean_difference": -0.11, "mean_absolute_difference_as_percent_of_the_mean_size": 32.2, "mean_absolute_difference_in_changes_between_members_as_percent_of_their_mean_size": 75.9}}}, {"quantity": "the largest rise on the whole way from the reactants to the products, any desorption included, in eV"}, {"quantity": "the reaction energy, in eV", "methods_and_checks": ["Plane-wave PAW DFT on slabs in the DFT code, with no zero-point terms. A learned potential proposed the structures, r²SCAN+rVV10 converged them, and any other method is a single point on those. This sort of step missed our check against measurements. Against 4 measured apparent activation energies, of silanes with silica's OH and of water with Al–CH₃, with zero-point terms added, r²SCAN+rVV10 was off by 0.27 eV on average (31% of their mean size), and too low in 2. On the same structures the error was 0.26 eV (30%) in HSE06-D3(BJ), 0.28 eV (33%) in rev-vdW-DF2, 0.48 eV (56%) in RPBE. Of 5 differences over 0.3 eV between those cases, r²SCAN+rVV10 had the right sign in 3, and was off by 0.45 eV (55%) on average. One reference was measured in supercritical CO₂, and one is our slope through two measured rates. No barrier of a metal precursor, or on a nitride, was checked. As a rough test of energies, one molecule's ligand exchanges in r²SCAN+rVV10 released this share of a whole cycle's measured heat, which includes the film's condensation: 72% for Al₂O₃. RPBE has no dispersion term, so can put a state that dispersion binds, as it does a large adsorbed molecule, far too high. The methods' agreement is therefore also counted without it."], "members": [{"member": "Cp", "note": "Its own record lists a doubt. Its first exchange was kept to paired silanols, and so may be at another site than that exchange's own record has. Its largest rise ends at a product far above its lowest. It lies at whichever site of one amorphous patch its own search chose, so a difference from another member can be that of their sites.", "r²SCAN+rVV10": 0.79, "HSE06-D3(BJ)": 0.88, "rev-vdW-DF2": 0.7, "RPBE": 0.17, "ωB97M-V": 0.83}, {"member": "EtCp", "note": "Its own record lists a doubt. Its first exchange was kept to paired silanols, and so may be at another site than that exchange's own record has. It lies at whichever site of one amorphous patch its own search chose, so a difference from another member can be that of their sites.", "r²SCAN+rVV10": 0.9, "HSE06-D3(BJ)": 1.0, "rev-vdW-DF2": 0.8, "RPBE": -0.1, "ωB97M-V": 0.96}, {"member": "iPr-amd", "note": "Its first exchange was kept to paired silanols, and so may be at another site than that exchange's own record has. It lies at whichever site of one amorphous patch its own search chose, so a difference from another member can be that of their sites.", "r²SCAN+rVV10": 0.98, "HSE06-D3(BJ)": 1.05, "rev-vdW-DF2": 0.91, "RPBE": -0.19, "ωB97M-V": 1.05}], "agreement": {"margin": 0.03, "all methods but RPBE": {"on_each_member's_sign": {"agree": 3, "disagree": 0}, "on_each_pair's_order": {"agree": 3, "disagree": 0}}, "all methods": {"on_each_member's_sign": {"agree": 1, "disagree": 2}, "on_each_pair's_order": {"agree": 0, "disagree": 3}}, "HSE06-D3(BJ) against r²SCAN+rVV10": {"on_each_member's_sign": {"agree": 3, "disagree": 0}, "on_each_pair's_order": {"agree": 3, "disagree": 0}, "mean_difference": 0.0867, "mean_absolute_difference_as_percent_of_the_mean_size": 9.7, "mean_absolute_difference_in_changes_between_members_as_percent_of_their_mean_size": 15.8}, "rev-vdW-DF2 against r²SCAN+rVV10": {"on_each_member's_sign": {"agree": 3, "disagree": 0}, "on_each_pair's_order": {"agree": 3, "disagree": 0}, "mean_difference": -0.0867, "mean_absolute_difference_as_percent_of_the_mean_size": 9.7, "mean_absolute_difference_in_changes_between_members_as_percent_of_their_mean_size": 15.8}, "ωB97M-V against r²SCAN+rVV10": {"on_each_member's_sign": {"agree": 3, "disagree": 0}, "on_each_pair's_order": {"agree": 3, "disagree": 0}, "mean_difference": 0.0567, "mean_absolute_difference_as_percent_of_the_mean_size": 6.4, "mean_absolute_difference_in_changes_between_members_as_percent_of_their_mean_size": 15.8}, "RPBE against r²SCAN+rVV10": {"on_each_member's_sign": {"agree": 1, "disagree": 2}, "on_each_pair's_order": {"agree": 0, "disagree": 3}, "mean_difference": -0.93, "mean_absolute_difference_as_percent_of_the_mean_size": 104.5, "mean_absolute_difference_in_changes_between_members_as_percent_of_their_mean_size": 289.5}}}]}